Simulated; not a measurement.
{"formula": "C13H23BrO", "space_group": "P2_1", "property": "Bader charges", "method": {"name": "r²SCAN+rVV10, with Bader's analysis of the density", "program": "our DFT code", "known_error": "In our tests on over 100 crystals, our DFT code's and VASP's mean charges of an element differed by 0.01 e in the median, and by about 0.3 e at most, in perchlorates, where our DFT code's match a calculation with all the electrons."}, "notes": ["Sites are numbered by element in the order of the structure's list, and are given only where an element's atoms differ by 0.05 e or more.", "A Bader charge is not an oxidation state: in a salt it's usually smaller, and in an alloy it also counts how the atoms share the space.", "Our own script averages the atoms' charges, and gives any maximum of the density on a bond between two like atoms of a non-metal or metalloid to those atoms.", "The remaining notes are on the crystal's structure and ground state.", "In a crystal of molecules, the gap in r²SCAN+rVV10 was typically 35 to 45% narrower than by G₀W₀ in our tests."], "structure": {"cell": {"a": 6.524, "b": 7.87, "c": 12.064, "beta": 96.72}, "sites": [["C", "2a", 0.0249, -0.0016, 0.1822], ["C", "2a", 0.0302, 0.8823, 0.2837], ["C", "2a", 0.0444, 0.9881, 0.3904], ["C", "2a", 0.1577, 0.266, 0.7264], ["C", "2a", 0.181, 0.2372, 0.0858], ["C", "2a", 0.2059, 0.1239, 0.1896], ["C", "2a", 0.2082, 0.231, 0.2967], ["C", "2a", 0.2244, 0.1127, 0.398], ["C", "2a", 0.3179, 0.5, 0.3996], ["C", "2a", 0.3243, 0.388, 0.0889], ["C", "2a", 0.3391, 0.4836, 0.198], ["C", "2a", 0.3668, 0.3789, 0.3067], ["C", "2a", 0.4097, 0.8187, 0.6641], ["H", "2a", 0.0279, 0.9217, 0.1063], ["H", "2a", 0.0251, 0.2919, 0.0794], ["H", "2a", 0.0594, 0.9034, 0.4631], ["H", "2a", 0.055, 0.2917, 0.29], ["H", "2a", 0.1006, 0.5583, 0.6078], ["H", "2a", 0.1208, 0.5694, 0.8273], ["H", "2a", 0.1539, 0.1818, 0.6541], ["H", "2a", 0.1661, 0.186, 0.8011], ["H", "2a", 0.1706, 0.8052, 0.2872], ["H", "2a", 0.1569, 0.5416, 0.3874], ["H", "2a", 0.1886, 0.1606, 0.0107], ["H", "2a", 0.1895, 0.5494, 0.1947], ["H", "2a", 0.2288, 0.1872, 0.4747], ["H", "2a", 0.3001, 0.3408, 0.7309], ["H", "2a", 0.2796, 0.4736, 0.0194], ["H", "2a", 0.305, 0.9273, 0.6632], ["H", "2a", 0.3464, 0.4405, 0.4816], ["H", "2a", 0.3694, 0.0421, 0.4025], ["H", "2a", 0.3649, 0.7245, 0.7225], ["H", "2a", 0.3977, 0.9677, 0.1284], ["H", "2a", 0.3899, 0.7628, 0.5806], ["H", "2a", 0.4162, 0.6128, 0.4008], ["H", "2a", 0.4559, 0.5836, 0.2003], ["O", "2a", 0.3963, 0.0314, 0.1971], ["Br", "2a", 0.3949, 0.8188, 0.9507]], "relaxed_in": "r²SCAN+rVV10", "starting_structure": "a measured one from the Crystallography Open Database"}, "values": {"mean_charges_e": {"C": 0.05, "H": 0.03, "O": -1.15, "Br": -0.24}, "charges_of_unlike_sites_e": {"C1": -0.01, "C2": 0.07, "C3": 0.02, "C4": -0.03, "C5": 0.01, "C6": 0.53, "C7": 0.03, "C8": 0.02, "C9": -0.02, "C10": -0.01, "C11": 0.02, "C12": 0.08, "C13": -0.03, "H1": -0.02, "H2": 0.02, "H3": -0.01, "H4": -0.01, "H5": -0.01, "H6": 0.01, "H7": -0.01, "H8": -0.01, "H9": 0.0, "H10": 0.0, "H11": 0.02, "H12": 0.01, "H13": -0.01, "H14": 0.03, "H15": 0.07, "H16": -0.01, "H17": 0.0, "H18": 0.01, "H19": 0.04, "H20": 0.57, "H21": 0.0, "H22": 0.0, "H23": 0.03}, "mean_basin_volumes_Å3": {"C": 7.8, "H": 6.7, "O": 15.5, "Br": 34.8}}, "ground_state": {"method": "r²SCAN+rVV10", "program": "our DFT code", "energy_above_hull_meV_per_atom": 73, "magnetic_order": "none"}, "notes_on_the_results": {"notes": ["The remaining notes are on the crystal's structure and ground state.", "Its volume ends 6% smaller than in the measured structure from which it began. The calculation leaves out thermal and zero-point expansion."]}, "run_times": {"this_property": ["Our DFT code, r²SCAN+rVV10 single point with Bader charges (76 atoms, 75 k-points): 47 s on 16 vCPUs (Intel Xeon)."]}}